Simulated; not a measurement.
{"formula": "NaMo6Cl13", "space_group": "P-1", "property": "surface energy and band edges", "of": {"face": "(0 0 1)", "terminations": ["Cl, with Na at 0.90 Å beneath it as cut", "Cl, with Cl at 0.28 Å and Cl at 1.40 Å beneath it as cut"]}, "method": {"name": "r²SCAN+U+rVV10 (U = 2.7 eV on Mo) on a slab, with HSE06 for the band edges that are marked so", "program": "dft", "known_error": "In our tests on ten faces, ionisation energies were on average 0.4 eV off in HSE06 and 0.8 in r²SCAN, and up to 1.1 and 1.7 too low (MgO), and seven faces' affinities 0.3 and 0.4 eV off on average, and up to 0.9 and 1.2; the surface energy is untested. No slab in those tests had a U."}, "notes": ["The band edges are the crystal's own, and leave out the face's states in the gap, which either side may hold.", "The cut isn't flat, but goes round some atoms.", "The cut breaks 2.8 Na–Cl (2.66 to 2.70 Å) and 1.4 Mo–Cl (2.56 Å) bonds per nm², for the two new faces together.", "The slab's two sides differ, so its energy and stress are their means, and any pair of numbers is in the order of the terminations.", "With a U, the d or f electrons at a face may have several states, and no other was sought.", "The slab is bare and stoichiometric. A learned potential (PET-OMat) chose its cut and starting positions, from which r²SCAN+U+rVV10 relaxed it, with its middle held. A reconstruction may have been missed.", "The remaining notes are on the crystal's structure and ground state.", "A U works against bonds between atoms of Mo or W, and favours moments in their place. There are such bonds in this crystal, whose energy above the hull may therefore be much too high, unless the competing phases have them too.", "In our tests on five chlorides and bromides, the gap in r²SCAN with a U was up to 1.5 eV too narrow."], "caution": "The crystal's structure or ground state is in some doubt; see the notes after the results.", "structure": {"cell": {"a": 8.853, "b": 8.976, "c": 13.871, "alpha": 96.46, "beta": 101.19, "gamma": 115.51}, "sites": [["Na", "2i", -0.007, 0.2386, 0.2761], ["Mo", "2i", 0.2935, 0.9913, 0.4361], ["Mo", "2i", 0.3081, 0.3789, 0.043], ["Mo", "2i", 0.3642, 0.5443, 0.9008], ["Mo", "2i", 0.3961, 0.7677, 0.4745], ["Mo", "2i", 0.4429, 0.0072, 0.6202], ["Mo", "2i", 0.4543, 0.3065, 0.913], ["Cl", "2i", 0.024, -0.0128, 0.3573], ["Cl", "2i", 0.0517, 0.2119, 0.0955], ["Cl", "2i", 0.1428, 0.2416, 0.8664], ["Cl", "2i", 0.1465, 0.7722, 0.5296], ["Cl", "2i", 0.1817, 0.5816, 0.7611], ["Cl", "2i", 0.2311, 0.616, 0.0306], ["Cl", "2i", 0.2614, 0.4626, 0.4348], ["Cl", "2i", 0.2561, 0.7631, 0.2978], ["Cl", "2i", 0.3444, 0.2158, 0.5759], ["Cl", "2i", 0.3765, 0.0316, 0.7916], ["Cl", "2i", 0.4036, 0.1542, 0.0525], ["Cl", "2i", 0.4576, 0.2072, 0.3465], ["Cl", "2i", 0.484, 0.5244, 0.218]], "relaxed_in": "r²SCAN+U+rVV10 (U = 2.7 eV on Mo)", "starting_structure": "a calculated one from the Materials Project", "slab": {"atoms": 80, "thickness_A": 26.5, "surface_cell": {"a": 8.85, "b": 8.98, "gamma": 115.5}}}, "values": {"mean_surface_energy_J_per_m2": 0.28, "ionisation_energy_eV": [6.52, 7.0], "electron_affinity_eV": [3.44, 3.91], "ionisation_energy_hse06_eV": [6.64, 7.12], "electron_affinity_hse06_eV": [3.07, 3.55], "empty_surface_states_below_conduction_bottom_eV": 0.26, "mean_tensile_surface_stress_averaged_over_directions_N_per_m": 0.0, "outer_atoms_move_out_from_slab_middle_A": [{"Cl": -0.19}, {"Cl": -0.2}]}, "ground_state": {"method": "r²SCAN+U+rVV10", "program": "dft", "energy_above_hull_meV_per_atom": 287, "magnetic_order": "none"}, "notes_on_the_results": {"notes": ["Another cut of this face gives 0.27 J/m², as the mean of its two sides.", "The remaining notes are on the crystal's structure and ground state.", "The lowest calculated mixture of competing phases rests on the fitted energy of Mo, with which that metal's compounds are usually off by 0.1 eV for each of its atoms, and seldom by over 0.3. Alloys and other metal-rich compounds of Mo are left out in r²SCAN+U+rVV10, and one of them might lower the mixture."]}, "run_times": {"this_property": ["The learned potential PET-OMat, first guess at the structure, which DFT may not use (40 atoms): 16 s on 4 vCPUs (AMD EPYC).", "The learned potential PET-OMat, screening and relaxations of candidate slabs, 5 runs: from 2.3 min (at most 128 atoms, 1 face) to 13 min (at most 128 atoms, 12 faces) on 16 vCPUs, summing to 27 min.", "r²SCAN+U+rVV10 relaxation in a fixed cell, 8 runs (4 k-points, cell with vacuum): from 19 s (40 atoms, 5 steps) to 4.4 min (120 atoms, 5 steps) on 16 vCPUs, summing to 15 min.", "r²SCAN+U+rVV10 single point, 21 runs: from 10 s (40 atoms, 4 k-points, cell with vacuum) to 14 min (120 atoms, 28 k-points, cell with vacuum) on 16 vCPUs, summing to 43 min.", "r²SCAN+U+rVV10 single point with band energies, 6 runs: from 8 s (40 atoms, 12 k-points, bands at 1 k-point) to 4.4 min (120 atoms, 6 k-points, bands at 17 k-points, cell with vacuum) on 16 vCPUs, summing to 14 min.", "HSE06 single point with band energies (40 atoms, 8 k-points, bands at 1 k-point): 34 s on 32 vCPUs (Intel Xeon).", "HSE06 single point, 4 runs (cell with vacuum): from 48 s (40 atoms, 4 k-points) to 3.9 min (80 atoms, 2 k-points) on 16 vCPUs, summing to 9.0 min.", "Together these used 29 vCPU-hours.", "These runs were for 5 cuts of its faces together."]}}